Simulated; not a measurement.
{"formula": "MnBr2·2H2O", "space_group": "C2/m", "property": "electric field gradients and quadrupole couplings", "method": {"name": "r²SCAN+U+rVV10 (U = 1.7 eV on Mn)", "program": "dft", "known_error": "In our tests on 74 crystals, none a known magnet or with a U, 83 quadrupole couplings lay typically 10% from the measured ones, but small ones can be far off, and in four salts with nearly degenerate d orbitals Fe's Mössbauer splittings were mostly 1.6 to 3 times too large."}, "notes": ["The gradients are for atoms at rest. Vzz is the tensor's principal value of largest size. A coupling is the size of eQVzz/h, for the isotope's tabulated quadrupole moment Q (Stone, IAEA, INDC(NDS)-0833, 2021).", "The gradients are those of the magnetic state, whose order, uneven filling of the orbitals or slight distortion can give a site a gradient or an asymmetry that the structure's symmetry forbids. Where it makes a site's atoms differ, the largest is given. An NQR line leaves out the hyperfine field of that order, which would split it.", "Our tests had no ²H. Where water or a CH₃, NH₃ or NH₄ group turns, a measured coupling is an average, and can be far smaller.", "The remaining notes are on the crystal's structure and ground state.", "In our tests on oxides of divalent Mn or Ni, the gap in r²SCAN with a U was mostly too narrow, by up to 1.8 eV.", "r²SCAN+U+rVV10 can choose the wrong magnetic order, or give one to a crystal that really has none."], "caution": "Some of these results are doubtful; see the notes after them.", "structure": {"cell": {"a": 7.644, "b": 8.841, "c": 3.861, "beta": 97.43}, "sites": [["Mn", "2a", 0, 0, 0], ["O", "4g", 0, 0.2399, 0], ["H", "8j", 0.0784, 0.3053, 0.1524], ["Br", "4i", 0.2505, 0, 0.5514]], "relaxed_in": "r²SCAN+U+rVV10 (U = 1.7 eV on Mn)", "starting_structure": "a calculated one from the Materials Project"}, "values": {"sites": {"Mn": {"Vzz_1e21_V_per_m2": -4.63, "asymmetry": 0.09, "isotope": "55Mn", "quadrupole_coupling_size_MHz": 37.0, "highest_NQR_line_MHz": 11.1}, "O": {"Vzz_1e21_V_per_m2": -16.0, "asymmetry": 0.6, "isotope": "17O", "quadrupole_coupling_size_MHz": 9.92, "highest_NQR_line_MHz": 2.8}, "H": {"Vzz_1e21_V_per_m2": 3.82, "asymmetry": 0.14, "isotope": "2H", "quadrupole_coupling_size_MHz": 0.264, "highest_NQR_line_MHz": 0.207}, "Br": {"Vzz_1e21_V_per_m2": -8.13, "asymmetry": 0.88, "Vzz_axis": "along b", "isotope": "79Br", "quadrupole_coupling_size_MHz": 60.7, "highest_NQR_line_MHz": 34.0}}}, "ground_state": {"method": "r²SCAN+U+rVV10", "program": "dft", "energy_above_hull_meV_per_atom": 0, "magnetic_order": "antiferromagnetic"}, "notes_on_the_results": {"notes": ["By Löwdin's projections, Br's p orbital along the axis of Vzz holds 1.91 electrons, and the two across it 1.86 each on average. These counts move charge from anions to cations, so they compare only between sites with like neighbours, and to about 0.03 electron. In our tests an imbalance of under 0.2 electron followed the gradient poorly.", "Where the asymmetry is near 1, Vzz's sign and axis say little."]}, "run_times": {"this_property": ["r²SCAN+U+rVV10 single point with electric field gradients (36 atoms, 96 k-points, spin-polarised): 32 s on 16 vCPUs (AMD EPYC).", "r²SCAN+U+rVV10 single point (36 atoms, 96 k-points, spin-polarised): 46 s on 16 vCPUs (AMD EPYC).", "Together these used 21 vCPU-minutes."]}}